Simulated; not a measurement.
{"formula": "BaMgZn2Ga2", "space_group": "P-3m1", "property": "orbital make-up of the electronic states", "method": {"name": "r²SCAN, with Löwdin's projections of the states", "program": "our DFT code", "known_error": "In our tests on 61 crystals, our DFT code and VASP agreed within 0.05 eV on a centre and 1 point on a share nine times in ten, but another choice of orbitals often changes a share by 10 to 60% of itself, and typically moves a centre by 0.1 eV, or by 0.3 for an early metal's d and 0.7 for a metal's p."}, "notes": ["Our DFT code projects the states on free atoms' orbitals, made orthogonal by Löwdin's method, and our own script averages over energy, so counts and shares are approximate.", "A shell's centre is the mean energy of the middle 80% of its filled states, over all its element's atoms, and its marks are the means around their 10% and 90% points. Its count includes its share of the bonds, so a formally empty shell has one too.", "In our tests against measurement (in arXiv:1505.05245 and arXiv:2007.11150), r²SCAN put the d states of Zn and Cd 1.6 to 3.2 eV too high.", "Energies are from the Fermi level, and states are counted down to −17 eV. A shell may have gaps between its marks, so its centre is a mean and needn't be a level. Weight in a distant band can pull a mark far out, and the centre too.", "Densities of states are of both spins, and are converged to about 5%, except beside narrow peaks and in dips. Those at the Fermi level are averaged over about 0.1 eV, so beside a steep edge they take in its tail.", "The rest of the states lies in shells that aren't named, such as most elements' outer s, or in no orbital, as between the atoms. Most metals' empty p shells aren't projected on, so their neighbours' counts and shares take in part of that weight.", "The empty d shell of Ba is projected on for the shares, and not for the counts.", "The d shell of Ba is wide enough to take in part of the neighbours' states, so its weight at the Fermi level can be too high.", "These states are calculated without spin–orbit coupling, which would split Ba 5p."], "structure": {"cell": {"a": 4.404, "c": 7.901}, "sites": [["Ba", "1a", 0, 0, 0], ["Mg", "1b", 0, 0, 0.5], ["Zn", "2d", "1/3", "2/3", 0.3226], ["Ga", "2d", "1/3", "2/3", 0.6979]], "relaxed_in": "r²SCAN", "starting_structure": "a calculated one from the Alexandria database"}, "values": {"filled_shells": {"Ba 5p": {"electrons_per_atom": 6.0, "centre_eV": -13.68, "lower_mark_eV": -13.9, "upper_mark_eV": -13.3}, "Zn 3d": {"electrons_per_atom": 10.0, "centre_eV": -7.58, "lower_mark_eV": -7.9, "upper_mark_eV": -7.3}, "Ga 4s": {"electrons_per_atom": 1.6, "centre_eV": -6.31, "lower_mark_eV": -8.7, "upper_mark_eV": -2.6}, "Ga 4p": {"electrons_per_atom": 3.4, "centre_eV": -2.33, "lower_mark_eV": -6.4, "upper_mark_eV": -0.4}}, "states_at_the_fermi_level_per_eV_per_atom": 0.42, "mean_states_per_eV_per_atom_in_ranges_from_the_fermi_level": {"−1.5 to 0 eV": 0.42, "−0.3 to 0 eV": 0.46, "0 to 0.3 eV": 0.36, "0 to 1.5 eV": 0.35}, "shares_at_the_fermi_level_percent": {"Ga 4p": 49, "Ba 5d": 33, "Ga 4s": 1, "Zn 3d": 1, "the rest": 15}, "states_at_the_fermi_level_per_eV_per_atom_of_its_element": {"Ba 5d": 0.84, "Zn 3d": 0.013, "Ga 4s": 0.019, "Ga 4p": 0.61}}, "ground_state": {"method": "r²SCAN", "program": "our DFT code", "energy_above_hull_meV_per_atom": 28, "magnetic_order": "none"}, "notes_on_the_results": {"notes": ["Within 1.5 eV of the Fermi level the density of states, per eV and atom and averaged over about 0.1 eV, is highest (0.60) at the lower end of that range. Within 1.5 eV of the Fermi level it is lowest (0.29) at +1.00 eV."]}, "run_times": {"this_property": ["Our DFT code, r²SCAN single point with density of states, 2 runs (6 atoms, 405 k-points, 2,601-point k-mesh for the density of states): 11 to 13 s each on 16 vCPUs (AMD EPYC).", "Of these, the runs added for the analysis of the shells (methods run: r²SCAN) used 3.5 vCPU-minutes.", "Of these, the runs added for the analysis of the Fermi level (methods run: r²SCAN) used 2.9 vCPU-minutes.", "A calculation may also rest on runs that weren't added for it."]}}